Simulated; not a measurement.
{"series": "Ions by the loss of SH from MH(SH), in the gas", "what_changes": "the central atom, M", "about": "These values are gathered from the members' own records, and the series may have further members that aren't given here. A pair of members is compared in the methods that have both. The methods disagree on it if two put it in opposite orders, each by more than any stated margin, and it's otherwise too close to tell if one is within that margin. Signs are counted likewise. A percentage is null where the mean size is within the margin. Agreement between methods doesn't show that they're right.", "quantities": [{"quantity": "the threshold at 0 K of dissociative attachment, with the electron on what is lost, in eV", "methods_and_checks": ["A threshold is the least energy that an electron has to bring for the parts at rest, with no barrier or resonance calculated, and a negative one means that the step gives out energy. Single points in PySCF, in a triple-zeta basis with diffuse functions (quadruple zeta for CCSD(T)), on ωB97X-D3(BJ) structures, with a shared spin–orbit shift and, unless the value is vertical, zero-point energy. A member may never have been made. Each ion has the lowest form that any start reached. Other isomers weren't searched for, and may lie lower. Thresholds of attachment aren't checked against measurements."], "members": [{"member": "e⁻ + ZnH(SH) → ZnH + SH⁻", "ωB97M-V": 1.41, "PBE0-D3(BJ)": 1.41, "r²SCAN-D4": 1.39, "B2GP-PLYP-D3(BJ)": 1.44, "CCSD(T)": 1.5}, {"member": "e⁻ + AlH(SH) → AlH + SH⁻", "ωB97M-V": 0.22, "PBE0-D3(BJ)": 0.58, "r²SCAN-D4": 0.72, "B2GP-PLYP-D3(BJ)": 0.46, "CCSD(T)": 0.34}, {"member": "e⁻ + SiH(SH) → SiH + SH⁻", "ωB97M-V": 1.6, "PBE0-D3(BJ)": 1.62, "r²SCAN-D4": 1.6, "B2GP-PLYP-D3(BJ)": 1.57, "CCSD(T)": 1.53}, {"member": "e⁻ + SeH(SH) → SeH + SH⁻", "ωB97M-V": 0.05, "PBE0-D3(BJ)": 0.21, "r²SCAN-D4": 0.13, "B2GP-PLYP-D3(BJ)": 0.09, "CCSD(T)": 0.05}, {"member": "e⁻ + TeH(SH) → TeH + SH⁻", "ωB97M-V": -0.18, "PBE0-D3(BJ)": -0.03, "r²SCAN-D4": -0.12, "B2GP-PLYP-D3(BJ)": -0.12, "CCSD(T)": -0.18}], "agreement": {"margin": 0.05, "all methods": {"on_each_member's_sign": {"agree": 3, "disagree": 0, "too_close_to_tell": 2}, "on_each_pair's_order": {"agree": 9, "disagree": 0, "too_close_to_tell": 1}}, "PBE0-D3(BJ) against ωB97M-V": {"on_each_member's_sign": {"agree": 3, "disagree": 0, "too_close_to_tell": 2}, "on_each_pair's_order": {"agree": 10, "disagree": 0}, "mean_difference": 0.138, "mean_absolute_difference_as_percent_of_the_mean_size": 19.9, "mean_absolute_difference_in_changes_between_members_as_percent_of_their_mean_size": 17.5}, "r²SCAN-D4 against ωB97M-V": {"on_each_member's_sign": {"agree": 4, "disagree": 0, "too_close_to_tell": 1}, "on_each_pair's_order": {"agree": 10, "disagree": 0}, "mean_difference": 0.124, "mean_absolute_difference_as_percent_of_the_mean_size": 19.1, "mean_absolute_difference_in_changes_between_members_as_percent_of_their_mean_size": 22.8}, "B2GP-PLYP-D3(BJ) against ωB97M-V": {"on_each_member's_sign": {"agree": 4, "disagree": 0, "too_close_to_tell": 1}, "on_each_pair's_order": {"agree": 10, "disagree": 0}, "mean_difference": 0.068, "mean_absolute_difference_as_percent_of_the_mean_size": 11.6, "mean_absolute_difference_in_changes_between_members_as_percent_of_their_mean_size": 11.6}, "CCSD(T) against ωB97M-V": {"on_each_member's_sign": {"agree": 4, "disagree": 0, "too_close_to_tell": 1}, "on_each_pair's_order": {"agree": 9, "disagree": 0, "too_close_to_tell": 1}, "mean_difference": 0.028, "mean_absolute_difference_as_percent_of_the_mean_size": 8.1, "mean_absolute_difference_in_changes_between_members_as_percent_of_their_mean_size": 9.6}}}, {"quantity": "the threshold at 0 K of dissociative ionisation, in eV", "methods_and_checks": ["A threshold is the least energy that an electron has to bring for the parts at rest, with no barrier or resonance calculated, and a negative one means that the step gives out energy. Single points in PySCF, in a triple-zeta basis with diffuse functions (quadruple zeta for CCSD(T)), on ωB97X-D3(BJ) structures, with a shared spin–orbit shift and, unless the value is vertical, zero-point energy. A member may never have been made. Each ion has the lowest form that any start reached. Other isomers weren't searched for, and may lie lower. The check that follows covers only the members that are marked as within it. On 16 measured thresholds of dissociative ionisation (of halomethanes, three hydrides and three carbonyls), ωB97M-V is off by a mean of 0.25 eV (2.1%), which passes the limit of 3% that was set beforehand, as do its trends."], "members": [{"member": "e⁻ + ZnH(SH) → ZnH⁺ + SH + 2 e⁻", "ωB97M-V": 11.5, "PBE0-D3(BJ)": 11.53, "r²SCAN-D4": 11.71, "B2GP-PLYP-D3(BJ)": 11.48, "CCSD(T)": 11.56}, {"member": "e⁻ + AlH(SH) → AlH⁺ + SH + 2 e⁻", "ωB97M-V": 10.69, "PBE0-D3(BJ)": 10.9, "r²SCAN-D4": 10.94, "B2GP-PLYP-D3(BJ)": 10.75, "CCSD(T)": 10.87}, {"member": "e⁻ + SiH(SH) → SiH⁺ + SH + 2 e⁻", "ωB97M-V": 11.6, "PBE0-D3(BJ)": 11.89, "r²SCAN-D4": 12.01, "B2GP-PLYP-D3(BJ)": 11.62, "CCSD(T)": 11.69}, {"member": "e⁻ + SeH(SH) → SeH⁺ + SH + 2 e⁻", "ωB97M-V": 12.09, "PBE0-D3(BJ)": 12.18, "r²SCAN-D4": 12.15, "B2GP-PLYP-D3(BJ)": 11.99, "CCSD(T)": 12.04}, {"member": "e⁻ + TeH(SH) → TeH⁺ + SH + 2 e⁻", "ωB97M-V": 11.15, "PBE0-D3(BJ)": 11.22, "r²SCAN-D4": 11.15, "B2GP-PLYP-D3(BJ)": 11.04, "CCSD(T)": 11.06}], "agreement": {"margin": 0.05, "all methods": {"on_each_member's_sign": {"agree": 5, "disagree": 0}, "on_each_pair's_order": {"agree": 10, "disagree": 0}}, "PBE0-D3(BJ) against ωB97M-V": {"on_each_member's_sign": {"agree": 5, "disagree": 0}, "on_each_pair's_order": {"agree": 10, "disagree": 0}, "mean_difference": 0.138, "mean_absolute_difference_as_percent_of_the_mean_size": 1.2, "mean_absolute_difference_in_changes_between_members_as_percent_of_their_mean_size": 20.3}, "r²SCAN-D4 against ωB97M-V": {"on_each_member's_sign": {"agree": 5, "disagree": 0}, "on_each_pair's_order": {"agree": 10, "disagree": 0}, "mean_difference": 0.186, "mean_absolute_difference_as_percent_of_the_mean_size": 1.6, "mean_absolute_difference_in_changes_between_members_as_percent_of_their_mean_size": 31.1}, "B2GP-PLYP-D3(BJ) against ωB97M-V": {"on_each_member's_sign": {"agree": 5, "disagree": 0}, "on_each_pair's_order": {"agree": 10, "disagree": 0}, "mean_difference": -0.03, "mean_absolute_difference_as_percent_of_the_mean_size": 0.5, "mean_absolute_difference_in_changes_between_members_as_percent_of_their_mean_size": 14.2}, "CCSD(T) against ωB97M-V": {"on_each_member's_sign": {"agree": 5, "disagree": 0}, "on_each_pair's_order": {"agree": 10, "disagree": 0}, "mean_difference": 0.038, "mean_absolute_difference_as_percent_of_the_mean_size": 0.8, "mean_absolute_difference_in_changes_between_members_as_percent_of_their_mean_size": 20.9}}}, {"quantity": "the threshold at 0 K of dissociative attachment, with the electron on what remains, in eV", "methods_and_checks": ["A threshold is the least energy that an electron has to bring for the parts at rest, with no barrier or resonance calculated, and a negative one means that the step gives out energy. Single points in PySCF, in a triple-zeta basis with diffuse functions (quadruple zeta for CCSD(T)), on ωB97X-D3(BJ) structures, with a shared spin–orbit shift and, unless the value is vertical, zero-point energy. A member may never have been made. Each ion has the lowest form that any start reached. Other isomers weren't searched for, and may lie lower. Thresholds of attachment aren't checked against measurements."], "members": [{"member": "e⁻ + ZnH(SH) → ZnH⁻ + SH", "ωB97M-V": 2.86, "PBE0-D3(BJ)": 2.84, "r²SCAN-D4": 2.86, "B2GP-PLYP-D3(BJ)": 2.89, "CCSD(T)": 2.89}, {"member": "e⁻ + AlH(SH) → AlH⁻ + SH", "ωB97M-V": 2.43, "PBE0-D3(BJ)": 2.44, "r²SCAN-D4": 2.51, "B2GP-PLYP-D3(BJ)": 2.53, "CCSD(T)": 2.38}, {"member": "e⁻ + SiH(SH) → SiH⁻ + SH", "ωB97M-V": 2.74, "PBE0-D3(BJ)": 2.46, "r²SCAN-D4": 2.34, "B2GP-PLYP-D3(BJ)": 2.61, "CCSD(T)": 2.53}, {"member": "e⁻ + SeH(SH) → SeH⁻ + SH", "ωB97M-V": 0.25, "PBE0-D3(BJ)": 0.31, "r²SCAN-D4": 0.22, "B2GP-PLYP-D3(BJ)": 0.2, "CCSD(T)": 0.17}, {"member": "e⁻ + TeH(SH) → TeH⁻ + SH", "ωB97M-V": 0.11, "PBE0-D3(BJ)": 0.18, "r²SCAN-D4": 0.1, "B2GP-PLYP-D3(BJ)": 0.12, "CCSD(T)": 0.07}], "agreement": {"margin": 0.05, "all methods": {"on_each_member's_sign": {"agree": 5, "disagree": 0}, "on_each_pair's_order": {"agree": 9, "disagree": 1}}, "PBE0-D3(BJ) against ωB97M-V": {"on_each_member's_sign": {"agree": 5, "disagree": 0}, "on_each_pair's_order": {"agree": 9, "disagree": 0, "too_close_to_tell": 1}, "mean_difference": -0.032, "mean_absolute_difference_as_percent_of_the_mean_size": 5.2, "mean_absolute_difference_in_changes_between_members_as_percent_of_their_mean_size": 9.8}, "r²SCAN-D4 against ωB97M-V": {"on_each_member's_sign": {"agree": 5, "disagree": 0}, "on_each_pair's_order": {"agree": 9, "disagree": 1}, "mean_difference": -0.072, "mean_absolute_difference_as_percent_of_the_mean_size": 6.2, "mean_absolute_difference_in_changes_between_members_as_percent_of_their_mean_size": 12.4}, "B2GP-PLYP-D3(BJ) against ωB97M-V": {"on_each_member's_sign": {"agree": 5, "disagree": 0}, "on_each_pair's_order": {"agree": 10, "disagree": 0}, "mean_difference": -0.008, "mean_absolute_difference_as_percent_of_the_mean_size": 3.8, "mean_absolute_difference_in_changes_between_members_as_percent_of_their_mean_size": 6.8}, "CCSD(T) against ωB97M-V": {"on_each_member's_sign": {"agree": 5, "disagree": 0}, "on_each_pair's_order": {"agree": 10, "disagree": 0}, "mean_difference": -0.07, "mean_absolute_difference_as_percent_of_the_mean_size": 4.9, "mean_absolute_difference_in_changes_between_members_as_percent_of_their_mean_size": 6.5}}}]}